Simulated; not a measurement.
{"material": "amorphous Si₆₂Al₂₇Ca₁₁ oxynitride with 37% N", "nominal_atomic_percent": {"Al": 10.88, "Ca": 4.43, "N": 22.09, "O": 37.61, "Si": 24.99}, "how_its_cells_were_made": "The learned potential PET-MAD-S 1.6 cooled 6 melts of about 101 atoms (starting temperature 3600 to 4200 K) at 79 to 93 K/ps, with its pressure corrected to DFT's, to 45% of their starting temperature, and then to 300 K in a few ps. VASP, in r²SCAN+rVV10 without spin, then relaxed each glass's atoms and volume at 0 K. Springs kept the hot anions from pairing. So fast a quench leaves more disorder than a real glass has, and the composition may really crystallise or unmix.", "cell": "Number 6 of 6. One cell's values scatter about the glass's.", "atoms_in_the_cell": {"Al": 11, "Ca": 5, "N": 23, "O": 39, "Si": 26}, "structure": {"method": "A learned potential's quench, last relaxed in r²SCAN+rVV10 by our DFT code.", "cubic_cell_side_angstrom": 10.875, "positions_angstrom": {"Al": [[8.35, 3.06, 5.51], [5.64, 8.9, 7.63], [5.35, 1.85, 0.4], [6.98, 4.58, 7.5], [0.01, 10.45, 0.83], [3.96, 10.0, 1.42], [2.26, 7.33, 2.61], [2.78, 0.9, 5.76], [1.94, 10.1, 3.84], [4.2, 6.34, 6.85], [5.81, 4.52, 1.91]], "Ca": [[6.92, 8.07, 1.9], [8.46, 5.82, 4.17], [8.09, 8.96, 9.8], [8.73, 5.32, 0.07], [10.3, 8.45, 5.49]], "N": [[2.26, 1.71, 8.9], [4.33, 3.46, 3.68], [4.5, 5.43, 5.31], [10.7, 5.0, 5.14], [9.49, 0.59, 0.17], [1.15, 8.42, 7.08], [7.73, 1.4, 2.17], [2.67, 6.82, 0.87], [4.21, 1.52, 6.68], [5.0, 0.7, 2.04], [2.39, 6.0, 7.09], [0.31, 2.19, 3.95], [8.65, 4.36, 6.8], [2.8, 1.05, 3.82], [6.92, 1.13, 7.32], [5.74, 1.24, 4.42], [0.69, 10.56, 9.95], [1.12, 1.31, 6.48], [9.28, 1.49, 5.9], [6.89, 1.32, 10.38], [8.91, 3.5, 3.75], [7.1, 9.8, 3.56], [6.41, 3.36, 5.94]], "O": [[7.34, 7.02, 10.63], [7.26, 5.01, 9.21], [2.32, 3.85, 5.35], [7.35, 9.91, 0.76], [2.93, 10.13, 8.3], [5.83, 10.15, 8.84], [0.32, 10.45, 4.67], [1.03, 0.07, 2.24], [9.81, 3.2, 1.12], [4.84, 6.6, 9.93], [0.56, 7.75, 3.05], [0.43, 4.53, 2.63], [6.01, 9.26, 6.0], [0.76, 3.82, 7.5], [8.91, 6.86, 2.27], [1.58, 2.49, 1.53], [10.06, 8.99, 1.18], [5.27, 6.16, 1.63], [4.93, 3.39, 0.93], [3.41, 3.76, 7.83], [10.52, 6.25, 7.56], [2.59, 5.93, 3.53], [3.23, 10.8, 0.01], [10.82, 6.61, 0.66], [4.89, 1.85, 9.22], [6.78, 7.79, 8.35], [2.91, 9.08, 2.76], [6.52, 4.88, 3.59], [5.65, 5.76, 7.68], [10.44, 2.0, 8.79], [4.02, 8.14, 7.21], [8.48, 9.91, 6.1], [9.1, 10.77, 8.39], [8.12, 7.75, 5.02], [2.8, 9.97, 5.59], [4.78, 8.55, 0.92], [7.49, 4.06, 1.43], [1.08, 4.54, 10.87], [1.36, 6.81, 9.4]], "Si": [[4.36, 6.99, 0.56], [5.79, 1.71, 6.09], [7.89, 0.54, 0.65], [8.45, 2.98, 2.19], [0.51, 3.69, 1.25], [10.16, 0.57, 9.52], [10.21, 4.9, 6.7], [5.56, 4.27, 4.72], [0.91, 2.15, 7.92], [6.39, 6.47, 9.3], [7.33, 9.16, 5.09], [10.62, 3.84, 3.96], [3.26, 4.76, 4.34], [6.57, 0.42, 3.11], [2.28, 0.07, 9.57], [1.42, 1.56, 2.85], [8.46, 0.43, 6.94], [2.64, 9.13, 7.04], [2.25, 4.39, 6.88], [3.7, 2.2, 8.16], [10.28, 7.58, 1.88], [10.81, 1.1, 5.25], [1.38, 6.19, 10.86], [1.17, 6.91, 7.79], [4.39, 1.72, 3.42], [6.23, 0.83, 8.92]]}}, "density": {"method": "The volume that VASP's r²SCAN+rVV10 gave after the learned potential's quench.", "known_error": "It was 4% from the measured density (root mean square) in 45 oxide glasses and dense films.", "g_per_cm3": 2.81}, "thermal_conductivity": {"method": "Calculated by the harmonic theory of Allen and Feldman, in r²SCAN+rVV10 without spin, by our plane-wave PAW DFT code. That relaxed the cell's atoms again at its volume, to 0.003 eV/Å, and found its force constants by perturbation theory, at 500 eV and Γ. They were interpolated to 4×4×4 wavevectors, with the long-ranged forces of the Born charges. A mode's diffusivity sums its couplings to the others by the heat flux, and we gave that sum's delta function a Gaussian's standard deviation of 1.5 meV, which is four spacings of the lower half of the modes. The modes have Bose–Einstein statistics, and the structure is frozen at every temperature. Anharmonicity, the long free paths of sound waves, any electrons' heat and a film's interfaces are left out.", "known_error": "It usually reads low, and it failed its check on films. For about 55 bulk oxide glasses at room temperature, it gave a median 0.8 of the measured value, and 0.65 to 1.1 for eight in ten. About a quarter of those were measured as diffusivities, which we multiplied by our own heat capacities. For 19 oxide and nitride films the median was 0.8 too, but that range was 0.5 to 1.6, and it predicted the changes between one laboratory's films no better than assuming none. In–Zn and In–Ga–Zn oxides read 0.45 to 0.75, and no oxide of Hf or Zr could be checked. Other temperatures are nearly unchecked, and the cold values can be much lower still, as Si₃N₄'s was at 100 K.", "at_300_k_w_per_m_k": 1.08, "along_x_y_and_z_at_300_k_w_per_m_k": [1.11, 1.04, 1.1], "by_temperature_w_per_m_k": {"100 K": 0.472, "150 K": 0.704, "200 K": 0.871, "250 K": 0.993, "300 K": 1.08, "400 K": 1.2, "500 K": 1.28, "600 K": 1.32}}, "dielectric_response": {"method": "Perturbation theory in r²SCAN+rVV10 by our DFT code, on a shifted 2×2×2 mesh, with the ions' part from the harmonic modes at Γ. One soft mode can dominate that part in a cell.", "known_error": "These weren't themselves checked against measurements. In 356 oxide cells both constants were a median 2% above those of a method in VASP, whose static constant erred by about 25% against measured oxides. That one was 1.6 to 1.8 times too high for five of nine films with much La or Zr, and only 0.4 to 0.6 of the four highest measured constants, those of Nb₂O₅, SrTa₂O₆, LaLuO₃ and a bismuth borate.", "electronic_dielectric_constant": 3.04, "static_dielectric_constant": 8.0, "mean_born_charges_e": {"Al": 2.74, "Ca": 2.4, "N": -2.21, "O": -1.87, "Si": 3.14}}, "run_times": ["r²SCAN+rVV10 relaxation, perturbation theory with a field and Allen–Feldman sums in our DFT code (104 atoms): 451 s on 16 vCPUs (AMD EPYC)."]}